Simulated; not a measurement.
{"formula": "Zr5NbRu4", "space_group": "P4/mmm", "property": "Bader charges", "method": {"name": "r²SCAN, with Bader's analysis of the density", "program": "our DFT code", "known_error": "In our tests on over 100 crystals, our DFT code's and VASP's mean charges of an element differed by 0.01 e in the median, and by about 0.3 e at most, in perchlorates, where our DFT code's match a calculation with all the electrons."}, "notes": ["Sites are numbered by element in the order of the structure's list, and are given only where an element's atoms differ by 0.05 e or more.", "A Bader charge is not an oxidation state: in a salt it's usually smaller, and in an alloy it also counts how the atoms share the space.", "Our own script averages the atoms' charges, and gives any maximum of the density on a bond between two like atoms of a non-metal or metalloid to those atoms.", "Electrons between the atoms, as in an electride, count as an atom's unless the density has a maximum there."], "structure": {"cell": {"a": 3.263, "c": 16.829}, "sites": [["Zr", "1a", 0, 0, 0], ["Zr", "2g", 0, 0, 0.1943], ["Zr", "2g", 0, 0, 0.3877], ["Nb", "1d", 0.5, 0.5, 0.5], ["Ru", "2h", 0.5, 0.5, 0.0968], ["Ru", "2h", 0.5, 0.5, 0.2901]], "relaxed_in": "r²SCAN", "starting_structure": "a calculated one from the Alexandria database"}, "values": {"mean_charges_e": {"Zr": 1.4, "Nb": -0.67, "Ru": -1.58}, "charges_of_unlike_sites_e": {"Zr1": 1.56, "Zr2": 1.56, "Zr3": 1.16}, "mean_basin_volumes_Å3": {"Zr": 13.8, "Nb": 22.6, "Ru": 21.9}}, "ground_state": {"method": "r²SCAN", "program": "our DFT code", "energy_above_hull_meV_per_atom": 26, "magnetic_order": "none"}, "run_times": {"this_property": ["Our DFT code, r²SCAN single point with Bader charges (10 atoms, 484 k-points): 17 s on 4 vCPUs (AMD EPYC)."]}}